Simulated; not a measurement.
{"material": "amorphous Al₀.₇Sr₀.₃O₁.₃₅ on 4H-SiC", "family": "amorphous insulators on GaN and silicon carbide", "design": {"channel": "4H-SiC", "host": "Al", "guest": "Sr", "share": 0.3, "nitrogen": 0}, "what": "one periodic stack of amorphous Al₀.₇Sr₀.₃O₁.₃₅ and 4H-SiC(0001), with two interfaces", "formula": "Al32Sr14C120H24O74Si120", "method": "Quenched from the melt with the learned potential PET-MAD, and partly relaxed in r²SCAN with the channel's inner planes held. The barriers use this stack's line-up, HSE06 edges for the channel, and dielectric-dependent PBE0 edges for the vibrating glass. The channel is two mirrored halves, whose backs are capped with hydrogen and face each other across a gap.", "check_against_measurements": {"summary": "Barriers for holes were compared with 18 photoemission values from three groups, mostly of simple oxides on GaN. A change of insulator within one group's values was 0.63 eV off, against 1.03 eV for predicting no change, but among the metal oxides alone it was hardly better than predicting no change. Barriers for electrons failed the same check (1.6 eV off, no better than no change), and oxynitrides, the interface's own dipole and the other properties are unchecked.", "properties": {"barrier for holes": {"bar": "missed, with an error in a change of 0.63 eV, where 0.5 was allowed and predicting no change gives 1.03", "least_change_taken_as_resolved": "0.65 eV"}}, "failed": {"barrier for electrons": "an error in a change of 1.63 eV, against a bar of 0.50 and 1.60 for predicting no change"}}, "known_limit": "Against 12 measured cases on GaN and SiC, ten of this method's conduction edges were within about 0.8 eV, as often high as low. MgO's was about 3 eV too low, and that of an oxide of Al and Ti 1.5 eV too high. So a change in the barrier for electrons between insulators was no better than predicting none.", "caveats": ["By our own rule, a cell is partly crystallised if its cations' strongest Bragg peak is over half a perfect crystal's. Glassy ones have 0.15 to 0.4 of it, and some lie between.", "The hybrid's gaps of these glasses can miss those of real films by about 2 eV either way. Silica's is 9.9 eV against a measured 8.9 (Afanas'ev and Stesmans, 2000), and MgO's barriers on GaN are 2.3 eV for holes and 0.1 for electrons, against a measured 1.2 and 2.8 (Supardan and colleagues, 2019)."], "against_photoemission": "This very pair wasn't compared. In the check's Al₂O₃ on 4H-SiC, the insulator's conduction edge over the channel's valence edge is 0.82 eV below one group's measured value, and the barrier for holes is 0.71 eV above one group's measured value. This design may miss by another amount.", "quench_ps": 13.8, "partly_crystallised": false, "strongest_bragg_peak_of_the_cations": 0.16, "barriers_ev": {"electrons": 0.612, "holes": 2.858}, "r2scan_gap_at_one_k_point_ev": 2.071, "largest_force_left_ev_angstrom": 0.064, "structure_from_learned_potential": {"lattice_angstrom": [[9.228, 5.328, 0.0], [-9.228, 5.328, 0.0], [0.0, 0.0, 47.013]], "sites_fractional": [["Si", 0.9993, 0.5005, 0.5822], ["Si", 0.1643, 0.8336, 0.5834], ["Si", 0.0008, 0.9997, 0.5822], ["Si", 0.1652, 0.3352, 0.5838], ["Si", 0.3322, 0.6696, 0.5835], ["Si", 0.3322, 0.1665, 0.5839], ["Si", 0.4973, 0.5021, 0.5832], ["Si", 0.6709, 0.8356, 0.5829], ["Si", 0.4998, 0.0048, 0.5857], ["Si", 0.6655, 0.3333, 0.5835], ["Si", 0.8314, 0.664, 0.5827], ["Si", 0.8319, 0.1658, 0.5831], ["C", 0.1659, 0.6684, 0.5699], ["C", 0.3331, 0.0006, 0.5704], ["C", 0.1671, 0.1681, 0.5705], ["C", 0.3317, 0.502, 0.5694], ["C", 0.5016, 0.8377, 0.5716], ["C", 0.4988, 0.3339, 0.5709], ["C", 0.6653, 0.6661, 0.5695], ["C", 0.8356, 0.0024, 0.5694], ["C", 0.6649, 0.1667, 0.57], ["C", 0.8313, 0.4987, 0.5694], ["C", 0.9983, 0.8322, 0.5691], ["C", 0.9989, 0.3329, 0.5696], ["Si", 0.1665, 0.667, 0.5295], ["Si", 0.3336, 0.0001, 0.5299], ["Si", 0.1669, 0.167, 0.5297], ["Si", 0.3329, 0.5004, 0.5295], ["Si", 0.5003, 0.8345, 0.5302], ["Si", 0.4997, 0.3332, 0.5298], ["Si", 0.6662, 0.6665, 0.5294], ["Si", 0.8338, 0.0006, 0.5293], ["Si", 0.666, 0.1664, 0.5297], ["Si", 0.8327, 0.4996, 0.5293], ["Si", 0.9996, 0.8329, 0.5292], ["Si", 0.9998, 0.3331, 0.5295], ["C", 0.1667, 0.5, 0.5161], ["C", 0.3333, 0.8333, 0.5161], ["C", 0.1667, 1.0, 0.5161], ["C", 0.3333, 0.3333, 0.5161], ["C", 0.5, 0.6667, 0.5161], ["C", 0.5, 0.1667, 0.5161], ["C", 0.6667, 0.5, 0.5161], ["C", 0.8333, 0.8333, 0.5161], ["C", 0.6667, 1.0, 0.5161], ["C", 0.8333, 0.3333, 0.5161], ["C", 0.0, 0.6667, 0.5161], ["C", 0.0, 0.1667, 0.5161], ["Si", 0.1667, 0.5, 0.4758], ["Si", 0.3333, 0.8333, 0.4758], ["Si", 0.1667, 1.0, 0.4758], ["Si", 0.3333, 0.3333, 0.4758], ["Si", 0.5, 0.6667, 0.4758], ["Si", 0.5, 0.1667, 0.4758], ["Si", 0.6667, 0.5, 0.4758], ["Si", 0.8333, 0.8333, 0.4758], ["Si", 0.6667, 1.0, 0.4758], ["Si", 0.8333, 0.3333, 0.4758], ["Si", 0.0, 0.6667, 0.4758], ["Si", 0.0, 0.1667, 0.4758], ["C", 0.1667, 0.6667, 0.4624], ["C", 0.3333, 0.0, 0.4624], ["C", 0.1667, 0.1667, 0.4624], ["C", 0.3333, 0.5, 0.4624], ["C", 0.5, 0.8333, 0.4624], ["C", 0.5, 0.3333, 0.4624], ["C", 0.6667, 0.6667, 0.4624], ["C", 0.8333, 0.0, 0.4624], ["C", 0.6667, 0.1667, 0.4624], ["C", 0.8333, 0.5, 0.4624], ["C", 0.0, 0.8333, 0.4624], ["C", 0.0, 0.3333, 0.4624], ["Si", 0.1667, 0.6667, 0.4222], ["Si", 0.3333, 0.0, 0.4222], ["Si", 0.1667, 0.1667, 0.4222], ["Si", 0.3333, 0.5, 0.4222], ["Si", 0.5, 0.8333, 0.4222], ["Si", 0.5, 0.3333, 0.4222], ["Si", 0.6667, 0.6667, 0.4222], ["Si", 0.8333, 0.0, 0.4222], ["Si", 0.6667, 0.1667, 0.4222], ["Si", 0.8333, 0.5, 0.4222], ["Si", 0.0, 0.8333, 0.4222], ["Si", 0.0, 0.3333, 0.4222], ["C", 1.0, 0.5, 0.409], ["C", 0.1667, 0.8333, 0.409], ["C", 0.0, 0.0, 0.409], ["C", 0.1667, 0.3333, 0.409], ["C", 0.3333, 0.6667, 0.409], ["C", 0.3333, 0.1667, 0.409], ["C", 0.5, 0.5, 0.409], ["C", 0.6667, 0.8333, 0.409], ["C", 0.5, 1.0, 0.409], ["C", 0.6667, 0.3333, 0.409], ["C", 0.8333, 0.6667, 0.409], ["C", 0.8333, 0.1667, 0.409], ["Si", 1.0, 0.5, 0.3687], ["Si", 0.1667, 0.8333, 0.3687], ["Si", 0.0, 0.0, 0.3687], ["Si", 0.1667, 0.3333, 0.3687], ["Si", 0.3333, 0.6667, 0.3687], ["Si", 0.3333, 0.1667, 0.3687], ["Si", 0.5, 0.5, 0.3687], ["Si", 0.6667, 0.8333, 0.3687], ["Si", 0.5, 1.0, 0.3687], ["Si", 0.6667, 0.3333, 0.3687], ["Si", 0.8333, 0.6667, 0.3687], ["Si", 0.8333, 0.1667, 0.3687], ["C", 0.1667, 0.6667, 0.3553], ["C", 0.3333, 0.0, 0.3553], ["C", 0.1667, 0.1667, 0.3553], ["C", 0.3333, 0.5, 0.3553], ["C", 0.5, 0.8333, 0.3553], ["C", 0.5, 0.3333, 0.3553], ["C", 0.6667, 0.6667, 0.3553], ["C", 0.8333, 0.0, 0.3553], ["C", 0.6667, 0.1667, 0.3553], ["C", 0.8333, 0.5, 0.3553], ["C", 0.0, 0.8333, 0.3553], ["C", 0.0, 0.3333, 0.3553], ["H", 0.1667, 0.6667, 0.3325], ["H", 0.3333, 0.0, 0.3325], ["H", 0.1667, 0.1667, 0.3325], ["H", 0.3333, 0.5, 0.3325], ["H", 0.5, 0.8333, 0.3325], ["H", 0.5, 0.3333, 0.3325], ["H", 0.6667, 0.6667, 0.3325], ["H", 0.8333, 0.0, 0.3325], ["H", 0.6667, 0.1667, 0.3325], ["H", 0.8333, 0.5, 0.3325], ["H", 0.0, 0.8333, 0.3325], ["H", 0.0, 0.3333, 0.3325], ["Si", 0.9997, 0.5006, 0.0019], ["Si", 0.1636, 0.8313, 0.9988], ["Si", 0.9996, 1.0, 0.9983], ["Si", 0.1597, 0.328, 0.0013], ["Si", 0.3342, 0.6669, 0.9986], ["Si", 0.3314, 0.1759, 0.0002], ["Si", 0.5027, 0.5046, 0.9997], ["Si", 0.6679, 0.8395, 0.0009], ["Si", 0.4961, 0.0016, 0.0021], ["Si", 0.6663, 0.3356, 0.9998], ["Si", 0.8334, 0.6682, 0.999], ["Si", 0.8307, 0.1663, 0.0032], ["C", 0.1685, 0.6673, 0.0131], ["C", 0.3296, 0.0041, 0.0124], ["C", 0.1636, 0.1661, 0.014], ["C", 0.3315, 0.4978, 0.012], ["C", 0.4978, 0.8336, 0.0137], ["C", 0.5014, 0.338, 0.0133], ["C", 0.6672, 0.6705, 0.0128], ["C", 0.8346, 0.0019, 0.0142], ["C", 0.6649, 0.1692, 0.0142], ["C", 0.8325, 0.5019, 0.0134], ["C", 0.9983, 0.8329, 0.0126], ["C", 0.9979, 0.3328, 0.0147], ["Si", 0.1675, 0.6673, 0.0534], ["Si", 0.332, 0.0006, 0.0532], ["Si", 0.1659, 0.1661, 0.0538], ["Si", 0.3333, 0.4996, 0.0532], ["Si", 0.4992, 0.8329, 0.0537], ["Si", 0.5004, 0.3344, 0.0536], ["Si", 0.667, 0.6673, 0.0534], ["Si", 0.8339, 0.0, 0.054], ["Si", 0.6664, 0.1674, 0.0542], ["Si", 0.8331, 0.5007, 0.0536], ["Si", 0.9995, 0.8331, 0.053], ["Si", 0.9998, 0.3331, 0.0545], ["C", 0.1667, 0.5, 0.0668], ["C", 0.3333, 0.8333, 0.0668], ["C", 0.1667, 1.0, 0.0668], ["C", 0.3333, 0.3333, 0.0668], ["C", 0.5, 0.6667, 0.0668], ["C", 0.5, 0.1667, 0.0668], ["C", 0.6667, 0.5, 0.0668], ["C", 0.8333, 0.8333, 0.0668], ["C", 0.6667, 1.0, 0.0668], ["C", 0.8333, 0.3333, 0.0668], ["C", 0.0, 0.6667, 0.0668], ["C", 0.0, 0.1667, 0.0668], ["Si", 0.1667, 0.5, 0.1071], ["Si", 0.3333, 0.8333, 0.1071], ["Si", 0.1667, 1.0, 0.1071], ["Si", 0.3333, 0.3333, 0.1071], ["Si", 0.5, 0.6667, 0.1071], ["Si", 0.5, 0.1667, 0.1071], ["Si", 0.6667, 0.5, 0.1071], ["Si", 0.8333, 0.8333, 0.1071], ["Si", 0.6667, 1.0, 0.1071], ["Si", 0.8333, 0.3333, 0.1071], ["Si", 0.0, 0.6667, 0.1071], ["Si", 0.0, 0.1667, 0.1071], ["C", 0.1667, 0.6667, 0.1205], ["C", 0.3333, 0.0, 0.1205], ["C", 0.1667, 0.1667, 0.1205], ["C", 0.3333, 0.5, 0.1205], ["C", 0.5, 0.8333, 0.1205], ["C", 0.5, 0.3333, 0.1205], ["C", 0.6667, 0.6667, 0.1205], ["C", 0.8333, 0.0, 0.1205], ["C", 0.6667, 0.1667, 0.1205], ["C", 0.8333, 0.5, 0.1205], ["C", 0.0, 0.8333, 0.1205], ["C", 0.0, 0.3333, 0.1205], ["Si", 0.1667, 0.6667, 0.1607], ["Si", 0.3333, 0.0, 0.1607], ["Si", 0.1667, 0.1667, 0.1607], ["Si", 0.3333, 0.5, 0.1607], ["Si", 0.5, 0.8333, 0.1607], ["Si", 0.5, 0.3333, 0.1607], ["Si", 0.6667, 0.6667, 0.1607], ["Si", 0.8333, 0.0, 0.1607], ["Si", 0.6667, 0.1667, 0.1607], ["Si", 0.8333, 0.5, 0.1607], ["Si", 0.0, 0.8333, 0.1607], ["Si", 0.0, 0.3333, 0.1607], ["C", 1.0, 0.5, 0.1739], ["C", 0.1667, 0.8333, 0.1739], ["C", 0.0, 0.0, 0.1739], ["C", 0.1667, 0.3333, 0.1739], ["C", 0.3333, 0.6667, 0.1739], ["C", 0.3333, 0.1667, 0.1739], ["C", 0.5, 0.5, 0.1739], ["C", 0.6667, 0.8333, 0.1739], ["C", 0.5, 1.0, 0.1739], ["C", 0.6667, 0.3333, 0.1739], ["C", 0.8333, 0.6667, 0.1739], ["C", 0.8333, 0.1667, 0.1739], ["Si", 1.0, 0.5, 0.2142], ["Si", 0.1667, 0.8333, 0.2142], ["Si", 0.0, 0.0, 0.2142], ["Si", 0.1667, 0.3333, 0.2142], ["Si", 0.3333, 0.6667, 0.2142], ["Si", 0.3333, 0.1667, 0.2142], ["Si", 0.5, 0.5, 0.2142], ["Si", 0.6667, 0.8333, 0.2142], ["Si", 0.5, 1.0, 0.2142], ["Si", 0.6667, 0.3333, 0.2142], ["Si", 0.8333, 0.6667, 0.2142], ["Si", 0.8333, 0.1667, 0.2142], ["C", 0.1667, 0.6667, 0.2276], ["C", 0.3333, 0.0, 0.2276], ["C", 0.1667, 0.1667, 0.2276], ["C", 0.3333, 0.5, 0.2276], ["C", 0.5, 0.8333, 0.2276], ["C", 0.5, 0.3333, 0.2276], ["C", 0.6667, 0.6667, 0.2276], ["C", 0.8333, 0.0, 0.2276], ["C", 0.6667, 0.1667, 0.2276], ["C", 0.8333, 0.5, 0.2276], ["C", 0.0, 0.8333, 0.2276], ["C", 0.0, 0.3333, 0.2276], ["H", 0.1667, 0.6667, 0.2504], ["H", 0.3333, 0.0, 0.2504], ["H", 0.1667, 0.1667, 0.2504], ["H", 0.3333, 0.5, 0.2504], ["H", 0.5, 0.8333, 0.2504], ["H", 0.5, 0.3333, 0.2504], ["H", 0.6667, 0.6667, 0.2504], ["H", 0.8333, 0.0, 0.2504], ["H", 0.6667, 0.1667, 0.2504], ["H", 0.8333, 0.5, 0.2504], ["H", 0.0, 0.8333, 0.2504], ["H", 0.0, 0.3333, 0.2504], ["O", 0.7678, 0.9953, 0.7355], ["Al", 0.4525, 0.1274, 0.6438], ["O", 0.4175, 0.5883, 0.7244], ["Al", 0.2627, 0.8589, 0.8784], ["O", 0.854, 0.8957, 0.7792], ["O", 0.2899, 0.0201, 0.664], ["O", 0.0907, 0.8054, 0.8918], ["O", 0.3063, 0.4414, 0.9236], ["O", 0.8755, 0.361, 0.6665], ["O", 0.3748, 0.0486, 0.8835], ["O", 0.1754, 0.3489, 0.6185], ["O", 0.1909, 0.1382, 0.8518], ["O", 0.7708, 0.5091, 0.6983], ["O", 0.8365, 0.2283, 0.8533], ["Al", 0.4771, 0.4176, 0.7797], ["O", 0.591, 0.9273, 0.8638], ["O", 0.691, 0.3019, 0.801], ["Al", 0.3402, 0.6297, 0.6954], ["O", 0.6999, 0.846, 0.617], ["Al", 0.742, 0.3318, 0.6915], ["O", 0.6376, 0.0237, 0.9174], ["O", 0.142, 0.3417, 0.7468], ["O", 0.2931, 0.8068, 0.8448], ["O", 0.3435, 0.7982, 0.9039], ["O", 0.9405, 0.5094, 0.8111], ["Al", 0.5374, 0.2825, 0.8332], ["Al", 0.8228, 0.3534, 0.8305], ["O", 0.3653, 0.2788, 0.7568], ["O", 0.8875, 0.0223, 0.8866], ["Sr", 0.5853, 0.5015, 0.6641], ["O", 0.8262, 0.1731, 0.618], ["O", 0.5091, 0.0103, 0.9675], ["Al", 0.8742, 0.8751, 0.6857], ["Sr", 0.203, 0.5916, 0.8117], ["O", 0.3508, 0.5247, 0.6677], ["O", 0.8167, 0.6531, 0.9638], ["Sr", 0.6392, 0.9462, 0.6584], ["O", 0.5613, 0.7293, 0.9162], ["O", 0.2303, 0.1694, 0.9115], ["Al", 0.2946, 0.5101, 0.7518], ["O", 0.3462, 0.6601, 0.964], ["O", 0.5106, 0.1044, 0.8277], ["O", 0.8011, 0.2712, 0.7205], ["O", 0.0001, 0.0024, 0.9644], ["Sr", 0.0634, 0.6544, 0.6587], ["O", 0.159, 0.838, 0.6182], ["Sr", 0.972, 0.8798, 0.8555], ["Al", 0.4346, 0.6018, 0.9394], ["Al", 0.788, 0.0418, 0.8593], ["O", 0.8445, 0.7884, 0.7202], ["O", 0.8285, 0.6658, 0.6177], ["Al", 0.3168, 0.1741, 0.879], ["O", 0.0764, 0.0537, 0.737], ["O", 0.9953, 0.8579, 0.6617], ["O", 0.566, 0.0761, 0.7569], ["O", 0.9845, 0.4905, 0.6169], ["O", 0.1306, 0.3072, 0.9656], ["O", 0.476, 0.3328, 0.8681], ["Al", 0.6485, 0.4997, 0.8743], ["Sr", 0.3234, 0.0116, 0.9355], ["Al", 0.8097, 0.4832, 0.7832], ["O", 0.1626, 0.8195, 0.9648], ["Al", 0.8384, 0.819, 0.6339], ["Al", 0.5285, 0.8564, 0.8993], ["O", 0.9649, 0.3569, 0.9164], ["Sr", 0.316, 0.99, 0.712], ["Sr", 0.5173, 0.822, 0.7472], ["O", 0.3292, 0.2052, 0.9658], ["O", 0.1042, 0.1684, 0.7946], ["Sr", 0.847, 0.8578, 0.9268], ["O", 0.0755, 0.7434, 0.7158], ["O", 0.228, 0.6351, 0.7596], ["Al", 0.4729, 0.9282, 0.8362], ["Al", 0.8918, 0.9371, 0.7431], ["O", 0.824, 0.1675, 0.9667], ["Al", 0.9795, 0.3229, 0.9512], ["Al", 0.2531, 0.2773, 0.9411], ["Al", 0.9062, 0.0626, 0.7963], ["O", 0.0032, 0.985, 0.6177], ["O", 0.4809, 0.5019, 0.6181], ["Al", 0.1778, 0.2057, 0.7577], ["O", 0.4188, 0.8206, 0.6973], ["O", 0.4113, 0.5442, 0.7822], ["Al", 0.1507, 0.9764, 0.6384], ["O", 0.8409, 0.9851, 0.8295], ["O", 0.4192, 0.3226, 0.8134], ["Sr", 0.0256, 0.2763, 0.6957], ["O", 0.675, 0.865, 0.9663], ["O", 0.5202, 0.5181, 0.9632], ["O", 0.6695, 0.5262, 0.7827], ["O", 0.7229, 0.7563, 0.6653], ["Al", 0.6593, 0.0107, 0.9528], ["O", 0.149, 0.5469, 0.7032], ["O", 0.3262, 0.6611, 0.6183], ["Al", 0.3253, 0.5069, 0.6314], ["Al", 0.2304, 0.2646, 0.8235], ["Sr", 0.1074, 0.6406, 0.9275], ["Al", 0.8839, 0.6462, 0.7217], ["Al", 0.8354, 0.3316, 0.6309], ["O", 0.8827, 0.0371, 0.6807], ["Al", 0.613, 0.1006, 0.7934], ["O", 0.5014, 0.0216, 0.6212], ["O", 0.6863, 0.4892, 0.9111], ["O", 0.5704, 0.2234, 0.6738], ["Sr", 0.6521, 0.7275, 0.8114], ["Sr", 0.7178, 0.2633, 0.8982], ["O", 0.6721, 0.3291, 0.619], ["Al", 0.6711, 0.4965, 0.9477], ["O", 0.1979, 0.3971, 0.837], ["O", 0.5405, 0.9054, 0.8039], ["O", 0.9969, 0.4789, 0.9676], ["O", 0.6622, 0.3451, 0.9648], ["Al", 0.0997, 0.6109, 0.7336], ["O", 0.3266, 0.1525, 0.6194], ["O", 0.7167, 0.665, 0.8581], ["O", 0.9164, 0.5549, 0.7517], ["Al", 0.7498, 0.1408, 0.746], ["O", 0.713, 0.3943, 0.8531], ["O", 0.8086, 0.1511, 0.7842], ["Sr", 0.0956, 0.2896, 0.8821]]}, "structure_after_r2scan": {"lattice_angstrom": [[9.228, 5.328, 0.0], [-9.228, 5.328, 0.0], [0.0, 0.0, 47.013]], "sites_fractional": [["Si", 0.9998, 0.4999, 0.5818], ["Si", 0.1652, 0.8326, 0.5827], ["Si", 0.0015, 0.9988, 0.5821], ["Si", 0.1655, 0.3336, 0.5834], ["Si", 0.3321, 0.6674, 0.5834], ["Si", 0.3333, 0.1651, 0.5837], ["Si", 0.4985, 0.5011, 0.5823], ["Si", 0.6717, 0.8347, 0.5828], ["Si", 0.5004, 0.003, 0.585], ["Si", 0.6669, 0.3334, 0.583], ["Si", 0.8315, 0.6633, 0.5823], ["Si", 0.8325, 0.1657, 0.5828], ["C", 0.1667, 0.6674, 0.5697], ["C", 0.3337, 0.9997, 0.57], ["C", 0.1679, 0.167, 0.5704], ["C", 0.3321, 0.5008, 0.5691], ["C", 0.5017, 0.8357, 0.5716], ["C", 0.4995, 0.3328, 0.5706], ["C", 0.6658, 0.6658, 0.5691], ["C", 0.8362, 0.0019, 0.5694], ["C", 0.6654, 0.166, 0.5697], ["C", 0.8323, 0.4987, 0.569], ["C", 0.9988, 0.8315, 0.5689], ["C", 0.9997, 0.3324, 0.5694], ["Si", 0.1667, 0.6667, 0.5295], ["Si", 0.3337, 0.0, 0.5298], ["Si", 0.167, 0.1667, 0.5297], ["Si", 0.3329, 0.5003, 0.5294], ["Si", 0.5003, 0.834, 0.5302], ["Si", 0.4998, 0.3329, 0.5298], ["Si", 0.6663, 0.6665, 0.5293], ["Si", 0.834, 0.0006, 0.5294], ["Si", 0.6661, 0.1663, 0.5297], ["Si", 0.8328, 0.4996, 0.5292], ["Si", 0.9996, 0.8328, 0.5292], ["Si", 1.0, 0.3329, 0.5294], ["C", 0.1667, 0.5, 0.5161], ["C", 0.3333, 0.8333, 0.5161], ["C", 0.1667, 1.0, 0.5161], ["C", 0.3333, 0.3333, 0.5161], ["C", 0.5, 0.6667, 0.5161], ["C", 0.5, 0.1667, 0.5161], ["C", 0.6667, 0.5, 0.5161], ["C", 0.8333, 0.8333, 0.5161], ["C", 0.6667, 1.0, 0.5161], ["C", 0.8333, 0.3333, 0.5161], ["C", 0.0, 0.6667, 0.5161], ["C", 0.0, 0.1667, 0.5161], ["Si", 0.1667, 0.5, 0.4758], ["Si", 0.3333, 0.8333, 0.4758], ["Si", 0.1667, 1.0, 0.4758], ["Si", 0.3333, 0.3333, 0.4758], ["Si", 0.5, 0.6667, 0.4758], ["Si", 0.5, 0.1667, 0.4758], ["Si", 0.6667, 0.5, 0.4758], ["Si", 0.8333, 0.8333, 0.4758], ["Si", 0.6667, 1.0, 0.4758], ["Si", 0.8333, 0.3333, 0.4758], ["Si", 0.0, 0.6667, 0.4758], ["Si", 0.0, 0.1667, 0.4758], ["C", 0.1667, 0.6667, 0.4624], ["C", 0.3333, 0.0, 0.4624], ["C", 0.1667, 0.1667, 0.4624], ["C", 0.3333, 0.5, 0.4624], ["C", 0.5, 0.8333, 0.4624], ["C", 0.5, 0.3333, 0.4624], ["C", 0.6667, 0.6667, 0.4624], ["C", 0.8333, 0.0, 0.4624], ["C", 0.6667, 0.1667, 0.4624], ["C", 0.8333, 0.5, 0.4624], ["C", 0.0, 0.8333, 0.4624], ["C", 0.0, 0.3333, 0.4624], ["Si", 0.1667, 0.6667, 0.4222], ["Si", 0.3333, 0.0, 0.4222], ["Si", 0.1667, 0.1667, 0.4222], ["Si", 0.3333, 0.5, 0.4222], ["Si", 0.5, 0.8333, 0.4222], ["Si", 0.5, 0.3333, 0.4222], ["Si", 0.6667, 0.6667, 0.4222], ["Si", 0.8333, 0.0, 0.4222], ["Si", 0.6667, 0.1667, 0.4222], ["Si", 0.8333, 0.5, 0.4222], ["Si", 0.0, 0.8333, 0.4222], ["Si", 0.0, 0.3333, 0.4222], ["C", 1.0, 0.5, 0.409], ["C", 0.1667, 0.8333, 0.409], ["C", 0.0, 0.0, 0.409], ["C", 0.1667, 0.3333, 0.409], ["C", 0.3333, 0.6667, 0.409], ["C", 0.3333, 0.1667, 0.409], ["C", 0.5, 0.5, 0.409], ["C", 0.6667, 0.8333, 0.409], ["C", 0.5, 1.0, 0.409], ["C", 0.6667, 0.3333, 0.409], ["C", 0.8333, 0.6667, 0.409], ["C", 0.8333, 0.1667, 0.409], ["Si", 1.0, 0.5, 0.3687], ["Si", 0.1667, 0.8333, 0.3687], ["Si", 0.0, 0.0, 0.3687], ["Si", 0.1667, 0.3333, 0.3687], ["Si", 0.3333, 0.6667, 0.3687], ["Si", 0.3333, 0.1667, 0.3687], ["Si", 0.5, 0.5, 0.3687], ["Si", 0.6667, 0.8333, 0.3687], ["Si", 0.5, 1.0, 0.3687], ["Si", 0.6667, 0.3333, 0.3687], ["Si", 0.8333, 0.6667, 0.3687], ["Si", 0.8333, 0.1667, 0.3687], ["C", 0.1667, 0.6667, 0.3553], ["C", 0.3333, 0.0, 0.3553], ["C", 0.1667, 0.1667, 0.3553], ["C", 0.3333, 0.5, 0.3553], ["C", 0.5, 0.8333, 0.3553], ["C", 0.5, 0.3333, 0.3553], ["C", 0.6667, 0.6667, 0.3553], ["C", 0.8333, 0.0, 0.3553], ["C", 0.6667, 0.1667, 0.3553], ["C", 0.8333, 0.5, 0.3553], ["C", 0.0, 0.8333, 0.3553], ["C", 0.0, 0.3333, 0.3553], ["H", 0.1667, 0.6667, 0.3325], ["H", 0.3333, 0.0, 0.3325], ["H", 0.1667, 0.1667, 0.3325], ["H", 0.3333, 0.5, 0.3325], ["H", 0.5, 0.8333, 0.3325], ["H", 0.5, 0.3333, 0.3325], ["H", 0.6667, 0.6667, 0.3325], ["H", 0.8333, 0.0, 0.3325], ["H", 0.6667, 0.1667, 0.3325], ["H", 0.8333, 0.5, 0.3325], ["H", 0.0, 0.8333, 0.3325], ["H", 0.0, 0.3333, 0.3325], ["Si", 0.9998, 0.4985, 0.0012], ["Si", 0.1633, 0.8286, 0.9982], ["Si", 0.0006, 0.9991, 0.9982], ["Si", 0.1616, 0.3269, 0.0011], ["Si", 0.3354, 0.6652, 0.9983], ["Si", 0.3321, 0.1738, 0.9999], ["Si", 0.5034, 0.5022, 0.9997], ["Si", 0.6687, 0.8375, 0.0009], ["Si", 0.4974, 0.0, 0.0014], ["Si", 0.6666, 0.3333, 0.9996], ["Si", 0.8335, 0.6661, 0.9988], ["Si", 0.8316, 0.1648, 0.003], ["C", 0.1689, 0.6653, 0.0127], ["C", 0.3303, 0.0019, 0.0119], ["C", 0.1647, 0.165, 0.0139], ["C", 0.3327, 0.4968, 0.0119], ["C", 0.4983, 0.8322, 0.0135], ["C", 0.5019, 0.3359, 0.0132], ["C", 0.6675, 0.6687, 0.0127], ["C", 0.8353, 0.0007, 0.0141], ["C", 0.6655, 0.1673, 0.0139], ["C", 0.8333, 0.5001, 0.0131], ["C", 0.9988, 0.8314, 0.0123], ["C", 0.9989, 0.3316, 0.0144], ["Si", 0.1674, 0.6668, 0.0531], ["Si", 0.3321, 0.0002, 0.053], ["Si", 0.166, 0.1659, 0.0537], ["Si", 0.3334, 0.4993, 0.0531], ["Si", 0.4992, 0.8327, 0.0535], ["Si", 0.5004, 0.334, 0.0535], ["Si", 0.667, 0.6671, 0.0533], ["Si", 0.8341, 0.9999, 0.0539], ["Si", 0.6663, 0.1671, 0.054], ["Si", 0.8333, 0.5004, 0.0534], ["Si", 0.9996, 0.8328, 0.0528], ["Si", 0.9999, 0.3327, 0.0543], ["C", 0.1667, 0.5, 0.0668], ["C", 0.3333, 0.8333, 0.0668], ["C", 0.1667, 1.0, 0.0668], ["C", 0.3333, 0.3333, 0.0668], ["C", 0.5, 0.6667, 0.0668], ["C", 0.5, 0.1667, 0.0668], ["C", 0.6667, 0.5, 0.0668], ["C", 0.8333, 0.8333, 0.0668], ["C", 0.6667, 1.0, 0.0668], ["C", 0.8333, 0.3333, 0.0668], ["C", 0.0, 0.6667, 0.0668], ["C", 0.0, 0.1667, 0.0668], ["Si", 0.1667, 0.5, 0.1071], ["Si", 0.3333, 0.8333, 0.1071], ["Si", 0.1667, 1.0, 0.1071], ["Si", 0.3333, 0.3333, 0.1071], ["Si", 0.5, 0.6667, 0.1071], ["Si", 0.5, 0.1667, 0.1071], ["Si", 0.6667, 0.5, 0.1071], ["Si", 0.8333, 0.8333, 0.1071], ["Si", 0.6667, 1.0, 0.1071], ["Si", 0.8333, 0.3333, 0.1071], ["Si", 0.0, 0.6667, 0.1071], ["Si", 0.0, 0.1667, 0.1071], ["C", 0.1667, 0.6667, 0.1205], ["C", 0.3333, 0.0, 0.1205], ["C", 0.1667, 0.1667, 0.1205], ["C", 0.3333, 0.5, 0.1205], ["C", 0.5, 0.8333, 0.1205], ["C", 0.5, 0.3333, 0.1205], ["C", 0.6667, 0.6667, 0.1205], ["C", 0.8333, 0.0, 0.1205], ["C", 0.6667, 0.1667, 0.1205], ["C", 0.8333, 0.5, 0.1205], ["C", 0.0, 0.8333, 0.1205], ["C", 0.0, 0.3333, 0.1205], ["Si", 0.1667, 0.6667, 0.1607], ["Si", 0.3333, 0.0, 0.1607], ["Si", 0.1667, 0.1667, 0.1607], ["Si", 0.3333, 0.5, 0.1607], ["Si", 0.5, 0.8333, 0.1607], ["Si", 0.5, 0.3333, 0.1607], ["Si", 0.6667, 0.6667, 0.1607], ["Si", 0.8333, 0.0, 0.1607], ["Si", 0.6667, 0.1667, 0.1607], ["Si", 0.8333, 0.5, 0.1607], ["Si", 0.0, 0.8333, 0.1607], ["Si", 0.0, 0.3333, 0.1607], ["C", 1.0, 0.5, 0.1739], ["C", 0.1667, 0.8333, 0.1739], ["C", 0.0, 0.0, 0.1739], ["C", 0.1667, 0.3333, 0.1739], ["C", 0.3333, 0.6667, 0.1739], ["C", 0.3333, 0.1667, 0.1739], ["C", 0.5, 0.5, 0.1739], ["C", 0.6667, 0.8333, 0.1739], ["C", 0.5, 1.0, 0.1739], ["C", 0.6667, 0.3333, 0.1739], ["C", 0.8333, 0.6667, 0.1739], ["C", 0.8333, 0.1667, 0.1739], ["Si", 1.0, 0.5, 0.2142], ["Si", 0.1667, 0.8333, 0.2142], ["Si", 0.0, 0.0, 0.2142], ["Si", 0.1667, 0.3333, 0.2142], ["Si", 0.3333, 0.6667, 0.2142], ["Si", 0.3333, 0.1667, 0.2142], ["Si", 0.5, 0.5, 0.2142], ["Si", 0.6667, 0.8333, 0.2142], ["Si", 0.5, 1.0, 0.2142], ["Si", 0.6667, 0.3333, 0.2142], ["Si", 0.8333, 0.6667, 0.2142], ["Si", 0.8333, 0.1667, 0.2142], ["C", 0.1667, 0.6667, 0.2276], ["C", 0.3333, 0.0, 0.2276], ["C", 0.1667, 0.1667, 0.2276], ["C", 0.3333, 0.5, 0.2276], ["C", 0.5, 0.8333, 0.2276], ["C", 0.5, 0.3333, 0.2276], ["C", 0.6667, 0.6667, 0.2276], ["C", 0.8333, 0.0, 0.2276], ["C", 0.6667, 0.1667, 0.2276], ["C", 0.8333, 0.5, 0.2276], ["C", 0.0, 0.8333, 0.2276], ["C", 0.0, 0.3333, 0.2276], ["H", 0.1667, 0.6667, 0.2504], ["H", 0.3333, 0.0, 0.2504], ["H", 0.1667, 0.1667, 0.2504], ["H", 0.3333, 0.5, 0.2504], ["H", 0.5, 0.8333, 0.2504], ["H", 0.5, 0.3333, 0.2504], ["H", 0.6667, 0.6667, 0.2504], ["H", 0.8333, 0.0, 0.2504], ["H", 0.6667, 0.1667, 0.2504], ["H", 0.8333, 0.5, 0.2504], ["H", 0.0, 0.8333, 0.2504], ["H", 0.0, 0.3333, 0.2504], ["O", 0.7922, 0.9891, 0.7356], ["Al", 0.4531, 0.1191, 0.6436], ["O", 0.4305, 0.5808, 0.7235], ["Al", 0.2792, 0.854, 0.8783], ["O", 0.8761, 0.8877, 0.7795], ["O", 0.2914, 0.0146, 0.6641], ["O", 0.1072, 0.7988, 0.8917], ["O", 0.3094, 0.4401, 0.9231], ["O", 0.8838, 0.362, 0.6661], ["O", 0.3876, 0.0444, 0.8839], ["O", 0.177, 0.3458, 0.618], ["O", 0.2038, 0.1283, 0.8511], ["O", 0.7698, 0.4948, 0.6991], ["O", 0.8499, 0.2199, 0.8532], ["Al", 0.4918, 0.4048, 0.7786], ["O", 0.6064, 0.9183, 0.8635], ["O", 0.7079, 0.2934, 0.8008], ["Al", 0.3517, 0.6204, 0.6948], ["O", 0.7025, 0.845, 0.6169], ["Al", 0.7481, 0.3217, 0.6915], ["O", 0.6521, 0.0164, 0.917], ["O", 0.1593, 0.3264, 0.7441], ["O", 0.3091, 0.8014, 0.8446], ["O", 0.3589, 0.7915, 0.9035], ["O", 0.9562, 0.5017, 0.8109], ["Al", 0.5518, 0.2726, 0.8326], ["Al", 0.8381, 0.347, 0.8306], ["O", 0.3836, 0.2661, 0.7552], ["O", 0.902, 0.0145, 0.8864], ["Sr", 0.6005, 0.4956, 0.6609], ["O", 0.8274, 0.1741, 0.6176], ["O", 0.5122, 0.0077, 0.9666], ["Al", 0.8769, 0.8658, 0.6857], ["Sr", 0.2197, 0.5835, 0.8112], ["O", 0.3552, 0.5123, 0.6671], ["O", 0.8159, 0.6494, 0.9636], ["Sr", 0.6435, 0.9449, 0.6582], ["O", 0.5712, 0.7194, 0.9159], ["O", 0.2432, 0.172, 0.9108], ["Al", 0.3066, 0.4978, 0.7506], ["O", 0.3488, 0.6573, 0.9635], ["O", 0.5271, 0.0952, 0.8272], ["O", 0.8132, 0.2576, 0.719], ["O", 0.003, 0.0032, 0.9642], ["Sr", 0.0908, 0.6561, 0.6572], ["O", 0.1618, 0.8365, 0.6175], ["Sr", 0.9838, 0.8708, 0.8567], ["Al", 0.4394, 0.5982, 0.9394], ["Al", 0.8029, 0.0339, 0.8592], ["O", 0.8546, 0.7783, 0.7199], ["O", 0.8263, 0.6636, 0.6171], ["Al", 0.3288, 0.169, 0.8787], ["O", 0.0994, 0.0355, 0.7369], ["O", 0.9981, 0.8502, 0.6613], ["O", 0.5877, 0.0684, 0.7568], ["O", 0.9853, 0.4898, 0.6165], ["O", 0.1349, 0.3063, 0.9652], ["O", 0.4871, 0.3257, 0.8668], ["Al", 0.6586, 0.4911, 0.8738], ["Sr", 0.3237, 0.0077, 0.9357], ["Al", 0.8245, 0.4735, 0.7831], ["O", 0.1616, 0.815, 0.9641], ["Al", 0.8409, 0.8175, 0.6338], ["Al", 0.5431, 0.8495, 0.8991], ["O", 0.9725, 0.3494, 0.9158], ["Sr", 0.3038, 0.9809, 0.7128], ["Sr", 0.5333, 0.817, 0.745], ["O", 0.3308, 0.2013, 0.9654], ["O", 0.1227, 0.1605, 0.7934], ["Sr", 0.8515, 0.8531, 0.9278], ["O", 0.0814, 0.7293, 0.7149], ["O", 0.2375, 0.62, 0.7587], ["Al", 0.489, 0.9193, 0.8358], ["Al", 0.9123, 0.9262, 0.7435], ["O", 0.826, 0.1651, 0.9664], ["Al", 0.9823, 0.319, 0.9511], ["Al", 0.2585, 0.2768, 0.9409], ["Al", 0.9254, 0.0547, 0.7964], ["O", 0.0054, 0.9823, 0.6175], ["O", 0.4838, 0.5008, 0.6171], ["Al", 0.1965, 0.1942, 0.7566], ["O", 0.4293, 0.8113, 0.6958], ["O", 0.4218, 0.5274, 0.7809], ["Al", 0.1518, 0.9718, 0.6382], ["O", 0.8578, 0.9785, 0.8295], ["O", 0.4325, 0.3082, 0.8122], ["Sr", 0.0375, 0.2732, 0.6923], ["O", 0.6758, 0.8605, 0.9662], ["O", 0.5207, 0.5127, 0.963], ["O", 0.6837, 0.5153, 0.7818], ["O", 0.7251, 0.7506, 0.6652], ["Al", 0.6633, 0.0072, 0.9528], ["O", 0.1606, 0.5388, 0.7025], ["O", 0.3239, 0.6546, 0.6184], ["Al", 0.3287, 0.5015, 0.6309], ["Al", 0.2457, 0.2548, 0.8228], ["Sr", 0.1254, 0.6358, 0.9279], ["Al", 0.8898, 0.6325, 0.7214], ["Al", 0.8368, 0.332, 0.6308], ["O", 0.891, 0.0301, 0.6795], ["Al", 0.6323, 0.0915, 0.7933], ["O", 0.5017, 0.0166, 0.6205], ["O", 0.6905, 0.4798, 0.9109], ["O", 0.5799, 0.2125, 0.6723], ["Sr", 0.6687, 0.7184, 0.8105], ["Sr", 0.7267, 0.2555, 0.8982], ["O", 0.6755, 0.3318, 0.6185], ["Al", 0.6733, 0.4916, 0.9475], ["O", 0.2108, 0.3862, 0.8359], ["O", 0.5574, 0.8956, 0.8037], ["O", 0.9967, 0.4745, 0.9669], ["O", 0.6627, 0.3408, 0.9646], ["Al", 0.1088, 0.5987, 0.733], ["O", 0.3291, 0.1487, 0.6194], ["O", 0.7299, 0.6552, 0.857], ["O", 0.9272, 0.5417, 0.7511], ["Al", 0.7707, 0.1335, 0.7458], ["O", 0.7258, 0.3862, 0.8528], ["O", 0.8284, 0.143, 0.784], ["Sr", 0.1072, 0.2846, 0.8814]]}, "definitions": "The barrier for holes is the channel's valence edge less the insulator's, and that for electrons is the insulator's conduction edge less the channel's. By our own rule, the glass's valence edge passes over one filled level for every 20 anions, which in oxides usually puts it 0.2 to 0.7 eV under the highest, and with nitrogen can put it further. Its conduction edge passes over up to as many empty levels that are spread over fewer than ten atoms.", "run_times": ["r²SCAN and HSE06 on the channel's crystal (8 atoms): 8 s on 16 vCPUs (Intel Xeon).", "melt, quench and vibrations of the glass with PET-MAD, 6 runs (115 atoms): 1,090 to 1,220 s each on 4 vCPUs (Intel Xeon).", "r²SCAN relaxation of the glass in the DFT code, 6 runs (115 atoms): 148 to 572 s each on 16 vCPUs (Intel Xeon).", "levels of the glass in the DFT code, once with HSE06 and twice with dielectric-dependent PBE0, 6 runs (115 atoms): 304 to 1,011 s each on 16 vCPUs (Intel Xeon).", "melt and quench of the insulator on the channel with PET-MAD, 10 runs (288 atoms): 1,109 to 3,029 s each on 16 vCPUs (AMD EPYC, Intel Xeon).", "r²SCAN relaxation of the stack in the DFT code, 10 runs (384 atoms): 246 to 637 s each on 16 vCPUs (Intel Xeon)."]}